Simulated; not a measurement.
{"formula": "Hf2TiPd4As4", "space_group": "Pm", "property": "electric field gradients and quadrupole couplings", "method": {"name": "r²SCAN", "program": "dft", "known_error": "In our tests on 74 crystals, 83 quadrupole couplings of various elements lay typically 10% from the measured ones, and within 25% four times in five, though small ones can be far off."}, "notes": ["The gradients are for atoms at rest. Vzz is the tensor's principal value of largest size. A coupling is the size of eQVzz/h, for the isotope's tabulated quadrupole moment Q (Stone, IAEA, INDC(NDS)-0833, 2021). A site's number counts its element's sites in the structure's order.", "Spin–orbit coupling is left out, which can move the gradients at and beside Hf. In our tests it moved some heavy elements' by next to nothing, and Bi's in Bi₂Se₃ by over half."], "caution": "Some of these results are doubtful; see the notes after them.", "values": {"sites": {"Hf1": {"Vzz_1e21_V_per_m2": -9.25, "asymmetry": 0.03, "isotope": "177Hf", "quadrupole_coupling_size_MHz": 754, "highest_NQR_line_MHz": 161}, "Hf2": {"Vzz_1e21_V_per_m2": -8.48, "asymmetry": 0.05, "isotope": "177Hf", "quadrupole_coupling_size_MHz": 691, "highest_NQR_line_MHz": 148}, "Ti": {"Vzz_1e21_V_per_m2": 2.58, "asymmetry": 0.8, "isotope": "49Ti", "quadrupole_coupling_size_MHz": 15.4, "highest_NQR_line_MHz": 3.08}, "Pd1": {"Vzz_1e21_V_per_m2": null}, "Pd2": {"Vzz_1e21_V_per_m2": null}, "Pd3": {"Vzz_1e21_V_per_m2": null}, "Pd4": {"Vzz_1e21_V_per_m2": null}, "As1": {"Vzz_1e21_V_per_m2": 3.69, "asymmetry": 0.75, "Vzz_axis": "towards a neighbouring Pd", "isotope": "75As", "quadrupole_coupling_size_MHz": 27.7, "highest_NQR_line_MHz": 15.1}, "As2": {"Vzz_1e21_V_per_m2": -15.3, "asymmetry": 0.63, "Vzz_axis": "towards a neighbouring Hf", "isotope": "75As", "quadrupole_coupling_size_MHz": 115, "highest_NQR_line_MHz": 61.4}, "As3": {"Vzz_1e21_V_per_m2": 11.5, "asymmetry": 0.04, "Vzz_axis": "towards a neighbouring Pd", "isotope": "75As", "quadrupole_coupling_size_MHz": 86.5, "highest_NQR_line_MHz": 43.3}, "As4": {"Vzz_1e21_V_per_m2": 5.89, "asymmetry": 0.15, "Vzz_axis": "towards a neighbouring Pd", "isotope": "75As", "quadrupole_coupling_size_MHz": 44.3, "highest_NQR_line_MHz": 22.2}}}, "structure": {"cell": {"a": 6.578, "b": 3.856, "c": 7.632, "beta": 90.94}, "sites": [["Hf", "1a", 0, 0, 0], ["Hf", "1a", 0.4977, 0, 0.1342], ["Ti", "1b", 0.5801, 0.5, 0.5099], ["Pd", "1a", 0.4144, 0, 0.7583], ["Pd", "1a", 0.9033, 0, 0.3833], ["Pd", "1b", 0.1936, 0.5, 0.2594], ["Pd", "1b", 0.6811, 0.5, 0.8834], ["As", "1a", 0.3087, 0, 0.449], ["As", "1a", 0.8122, 0, 0.6916], ["As", "1b", 0.2713, 0.5, 0.9333], ["As", "1b", 0.7835, 0.5, 0.2027]], "relaxed_in": "r²SCAN", "starting_structure": "a calculated one from the Open Quantum Materials Database"}, "ground_state": {"method": "r²SCAN", "program": "dft", "energy_above_hull_meV_per_atom": 27, "magnetic_order": "none"}, "notes_on_the_results": {"notes": ["In 10²¹ V/m², Vzz comes out as −3.47 (asymmetry 0.14) at Pd1, −2.92 (asymmetry 0.29) at Pd2, −0.95 (asymmetry 0.63) at Pd3 and +3.15 (asymmetry 0.33) at Pd4. That isn't given as a value, since it's what is left of large parts that cancel, on which our codes have disagreed.", "By Löwdin's projections, As2's p orbital along the axis of Vzz holds 1.36 electrons, and the two across it 1.20 each on average; As3's p orbital along the axis of Vzz holds 1.19 electrons, and the two across it 1.30 each on average; As4's p orbital along the axis of Vzz holds 1.26 electrons, and the two across it 1.30 each on average. These counts move charge from anions to cations, so they compare only between sites with like neighbours, and to about 0.03 electron. In our tests an imbalance of under 0.2 electron followed the gradient poorly.", "At Hf1, Hf2 and Ti, a coarser mesh of k-points may change the gradient by up to a quarter, or by 0.04 × 10²¹ V/m² where it is small."]}, "run_times": {"this_property": ["r²SCAN single point with electric field gradients, 2 runs (11 atoms): 30 s (448 k-points) and 43 s (924 k-points) on 16 vCPUs (AMD EPYC).", "r²SCAN single point (11 atoms, 448 k-points): 44 s on 16 vCPUs (AMD EPYC).", "Together these used 31 vCPU-minutes."]}}